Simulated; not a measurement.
{"formula": "PdNb3S6", "space_group": "R-3", "property": "magnetic ground state among collinear orders", "method": {"name": "r²SCAN", "program": "dft", "known_error": "On metals with no moment on V to Ni or in an f shell in our tests, it told rightly whether a magnet has a net moment or is an antiferromagnet in 4 of 7, gave moments to 7 of 18 that have no magnetic order, and made weak magnets' moments several times too large. Its competing phases and elements may have used any of our builds. Put on one zero, their energies agreed within 0.13 meV per atom in nine of ten, but about one magnetic run in fifty ended in another state."}, "notes": ["The moments are spins alone, and a site's is that within a sphere whose radius is about 0.4 of its atom's shortest bond.", "A label such as Nb2 counts that element's sites, in the structure's order.", "The polarisation is averaged over about 0.1 eV."], "caution": "Some of these results are doubtful; see the notes after them.", "values": {"magnetic_order": "ferromagnetic", "kind_of_order_is_decided_in_this_method": false, "net_moment_μB_per_formula_unit": 0.31, "magnetisation_T": 0.02, "site_moments_μB": {"Nb2": 0.08}, "spin_polarisation_at_fermi_level_percent": 2}, "structure": {"cell": {"a": 5.919, "c": 18.315}, "sites": [["Pd", "3a", 0, 0, 0], ["Nb", "3b", 0, 0, 0.5], ["Nb", "6c", 0, 0, 0.1689], ["S", "18f", 0.0012, 0.3389, 0.0836]], "relaxed_in": "r²SCAN", "starting_structure": "a calculated one from the Alexandria database"}, "ground_state": {"method": "r²SCAN", "program": "dft", "energy_above_hull_meV_per_atom": 90}, "notes_on_the_results": {"notes": ["Another structure of this formula, one from OQMD in space group P6_322, lies 85 meV per atom below the crystal.", "The magnetic order is undecided, since the lowest states are too close to rank with confidence. One of them has no moments, and the values are for another. DFT often gives a metal weak moments that the real one lacks, so this one's may not be real.", "This is the lowest state found from eight collinear starts. With the full k-points, and relaxed only where that promised a gain, the best other state, which has no moments, lies 0.2 meV per magnetic atom higher. The atoms that count as magnetic here are 2/3 of the Nb."]}}